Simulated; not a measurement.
{"formula": "Ba3Sr6Pt", "space_group": "R-3m", "property": "relaxed structure and formation energy", "method": {"name": "r²SCAN", "program": "our DFT code", "known_error": "On alloys and other crystals with few anions or none in our tests, it missed measured formation enthalpies by 0.05 eV per atom and volumes by 1.5% on average. Its competing phases and elements may have used any of our builds. Put on one zero, their energies agreed within 0.13 meV per atom in nine of ten, but about one magnetic run in fifty ended in another state."}, "notes": ["A learned potential took the relaxation's first steps, and DFT finished it. No distortion of lower symmetry was looked for, except any that an order of spins or orbitals brings, so the crystal may be unstable against one.", "The values with spin–orbit coupling rest on a further run, with no atom moved and the spins started along c. All the others leave it out. In our tests on six compounds, our DFT code and VASP differed by 0.01 eV per atom on average in the coupling's effect on the formation energy.", "The hull is built from a list of measured and predicted phases of these elements, in the same method. Most of those were relaxed by a learned potential and then loosely by DFT, which in a few left the potential's cell as it was.", "In our tests the cohesive energies of 22 transition metals missed by 0.4 eV per atom on average, and a compound carries its elements' errors in proportion.", "The states at the Fermi level are averaged over about 0.1 eV.", "A label such as Sr1 counts that element's sites, in the structure's order.", "The formation energy is relative to bcc Ba, fcc Sr (ferromagnetic in r²SCAN, unlike the real metal; the moments lower that metal by about 8 meV per Sr atom) and fcc Pt.", "Our list of phases has no other structure of this formula, so none was compared.", "r²SCAN can give a metal moments that are too large, or that the real one lacks, and can choose the wrong order."], "structure": {"cell": {"a": 13.212, "c": 21.824}, "sites": [["Ba", "18h", 0.1126, 0.8874, 0.2479], ["Sr", "18h", 0.1057, 0.8943, 0.5806], ["Sr", "18h", 0.1075, 0.8925, 0.9217], ["Pt", "3a", 0, 0, 0], ["Pt", "3b", 0, 0, 0.5]], "relaxed_in": "r²SCAN", "before_relaxation": {"source": "a calculated one from the Alexandria database", "space_group": "R-3m", "cell": {"a": 13.067, "c": 21.605}, "sites": [["Ba", "18h", 0.1122, 0.8878, 0.2488], ["Sr", "18h", 0.1068, 0.8932, 0.5814], ["Sr", "18h", 0.1077, 0.8923, 0.9199], ["Pt", "3a", 0, 0, 0], ["Pt", "3b", 0, 0, 0.5]]}}, "values": {"formation_energy_eV_per_atom": -0.248, "energy_above_hull_meV_per_atom": 2, "cohesive_energy_eV_per_atom": 2.5, "band_gap_eV": 0.0, "states_at_fermi_level_per_eV_per_atom": 0.71, "unenhanced_sommerfeld_coefficient_mJ_per_K2_per_mol_of_atoms": 1.67, "density_g_per_cm3": 3.42, "volume_Å3_per_atom": 54.99, "magnetic_order": "ferromagnetic", "kind_of_order_is_decided_in_this_method": true, "net_moment_μB_per_formula_unit": 1.37, "formation_energy_with_spin_orbit_eV_per_atom": -0.236, "band_gap_with_spin_orbit_eV": 0.0, "dimensions_of_bonding": 3, "is_polar": false, "nearest_neighbours_Å": {"Sr–Pt": 2.99, "Ba–Sr": 4.38}, "neighbours": {"Ba": "9 Sr at 4.38 to 4.50 Å and 3 Ba (2 at 4.46 and 1 at 4.48 Å) [anticuboctahedron]", "Sr1": "1 Pt at 2.99 Å, 7 Sr (2 at 4.19, 2 at 4.27 and 3 at 4.52 Å) and 5 Ba (2 at 4.38, 1 at 4.41 and 2 at 4.50 Å)", "Sr2": "1 Pt at 3.00 Å, 4 Sr (2 at 4.21 and 2 at 4.26 Å) and 4 Ba at 4.48 Å", "Pt1": "6 Sr at 3.00 Å [octahedron]", "Pt2": "6 Sr at 2.99 Å [octahedron]"}, "lowest_mixture_of_other_formulas": [{"formula": "Sr6Pt", "space_group": "Pnma", "share_of_atoms": 0.65, "formation_energy_eV_per_atom": -0.349, "structure_is_from": "Alexandria"}, {"formula": "Ba13Sr2", "space_group": "P-1", "share_of_atoms": 0.321, "formation_energy_eV_per_atom": -0.022, "structure_is_from": "Alexandria"}, {"formula": "Ba3Pt", "space_group": "R-3", "share_of_atoms": 0.029, "formation_energy_eV_per_atom": -0.579, "structure_is_from": "our own calculations"}], "energy_above_that_mixture_meV_per_atom": 2}, "notes_on_the_results": {"notes": ["The relaxed crystal is itself among the listed phases, one from Alexandria.", "Its states at the Fermi level have no value with spin–orbit coupling, since the ground state and the further runs with it and without it don't all have the same net moment, which may or may not be the coupling's doing."]}, "run_times": {"relaxation_and_ground_state": ["The learned potential PET-MAD, first guess at the structure, which DFT may not use (20 atoms): 10 s on 4 vCPUs (AMD EPYC).", "Our DFT code, r²SCAN single point, 11 runs: from 9 s (20 atoms, 50 k-points, light settings) to 5.3 min (20 atoms, 50 k-points, spin-polarised, light settings) on 16 vCPUs (AMD EPYC), summing to 19 min.", "Our DFT code, r²SCAN relaxation, 5 runs (20 atoms): from 21 s (108 k-points, 2 steps) to 98 s (50 k-points, spin-polarised, 5 steps) on 16 vCPUs (AMD EPYC), summing to 4.6 min.", "Our DFT code, r²SCAN single point (20 atoms, 50 k-points, spin-polarised, light settings): 12 min on 16 vCPUs (AMD EPYC).", "Our DFT code, r²SCAN single point with band energies (20 atoms, 108 k-points, bands at 49 k-points, spin-polarised): 2.1 min on 16 vCPUs (AMD EPYC).", "Our DFT code, r²SCAN single point with density of states, 2 runs (20 atoms, 3×3×3 k-mesh, 6×6×6 k-mesh for the density of states, spin-polarised): 65 to 86 s each on 16 vCPUs (AMD EPYC).", "Our DFT code, r²SCAN+SOC single point with density of states (20 atoms, 3×3×3 k-mesh, 6×6×6 k-mesh for the density of states): 40 min on 16 vCPUs (AMD EPYC).", "Together these used 21 vCPU-hours."]}}